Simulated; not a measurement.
{"formula": "ZrSnF6", "space_group": "P2/c", "property": "infrared spectrum", "method": {"name": "r²SCAN+rVV10, from the harmonic vibrations at Γ and the Born charges, with the response to a field in r²SCAN", "program": "dft", "known_error": "In our tests of r²SCAN on 200 measured infrared and Raman lines of 41 crystals, half of the frequencies were within 1.6% and nine in ten within 7%, soft ones worst, but no intensity was compared with a measurement."}, "notes": ["By symmetry, the optical modes are 11Ag + 13Bg, seen in Raman spectra alone; and 10Au + 11Bu, seen in infrared spectra alone.", "The lines are at their harmonic, transverse frequencies. Stability away from Γ wasn't calculated. Intensities are areas, averaged over directions and for a mole of the formula as it's written. A relative one has the largest as 100, and is null where symmetry forbids the line. Brackets give the direction of the field that is absorbed. Only the main shares of the kinetic energy are given. A line with no motion named may still stretch bonds.", "The values leave out spin–orbit coupling.", "The remaining notes are on the crystal's structure and ground state.", "The gap of a halide in r²SCAN+rVV10 is typically 25 to 35% too narrow, by our tests."], "caution": "Some of these results are doubtful; see the notes after them.", "structure": {"cell": {"a": 6.614, "b": 5.128, "c": 7.319, "beta": 120.01}, "sites": [["Zr", "2e", 0, 0.02, 0.25], ["Sn", "2f", 0.5, 0.5294, 0.25], ["F", "4g", 0.1074, 0.1955, 0.0262], ["F", "4g", 0.2351, 0.3075, 0.4157], ["F", "4g", 0.3083, 0.1689, 0.8099]], "relaxed_in": "r²SCAN+rVV10", "starting_structure": "a measured one from the Crystallography Open Database"}, "values": {"infrared_active_lines": 21, "strongest_line_cm-1": 397, "its_intensity_km_per_mol": 742, "total_intensity_km_per_mol": 3787, "highest_polar_longitudinal_frequency_cm-1": 590, "lines": [{"frequency_cm-1": 47, "symmetry": "Bg", "relative_intensity": null, "raman_active": true, "kinetic_energy": "F 87%"}, {"frequency_cm-1": 68, "symmetry": "Ag", "relative_intensity": null, "raman_active": true, "kinetic_energy": "Sn 56%, F 41%"}, {"frequency_cm-1": 79, "symmetry": "Bg", "relative_intensity": null, "raman_active": true, "kinetic_energy": "Sn 83%"}, {"frequency_cm-1": 85, "symmetry": "Bu (⊥ b)", "relative_intensity": 25, "raman_active": false, "kinetic_energy": "Sn 58%, F 30%"}, {"frequency_cm-1": 107, "symmetry": "Bg", "relative_intensity": null, "raman_active": true, "kinetic_energy": "Sn 71%, Zr 21%"}, {"frequency_cm-1": 116, "symmetry": "Au (∥ b)", "relative_intensity": 9, "raman_active": false, "kinetic_energy": "F 66%, Sn 29%"}, {"frequency_cm-1": 118, "symmetry": "Bu (⊥ b)", "relative_intensity": 37, "raman_active": false, "kinetic_energy": "Sn 50%, F 46%"}, {"frequency_cm-1": 136, "symmetry": "Bg", "relative_intensity": null, "raman_active": true, "kinetic_energy": "F 87%"}, {"frequency_cm-1": 137, "symmetry": "Bu (⊥ b)", "relative_intensity": 10, "raman_active": false, "kinetic_energy": "F 74%, Zr 20%"}, {"frequency_cm-1": 140, "symmetry": "Ag", "relative_intensity": null, "raman_active": true, "kinetic_energy": "F 54%, Sn 36%"}, {"frequency_cm-1": 164, "symmetry": "Ag", "relative_intensity": null, "raman_active": true, "kinetic_energy": "F 74%, Zr 25%"}, {"frequency_cm-1": 171, "symmetry": "Bu (⊥ b)", "relative_intensity": 13, "raman_active": false, "kinetic_energy": "F 95%"}, {"frequency_cm-1": 172, "symmetry": "Au (∥ b)", "relative_intensity": 9, "raman_active": false, "kinetic_energy": "F 84%"}, {"frequency_cm-1": 185, "symmetry": "Ag", "relative_intensity": null, "raman_active": true, "kinetic_energy": "F 62%, Zr 38%"}, {"frequency_cm-1": 185, "symmetry": "Bg", "relative_intensity": null, "raman_active": true, "kinetic_energy": "F 70%, Sn 16%"}, {"frequency_cm-1": 195, "symmetry": "Bu (⊥ b)", "relative_intensity": 58, "raman_active": false, "kinetic_energy": "F 77%, Zr 21%"}, {"frequency_cm-1": 201, "symmetry": "Au (∥ b)", "relative_intensity": 8, "raman_active": false, "kinetic_energy": "F 90%"}, {"frequency_cm-1": 213, "symmetry": "Ag", "relative_intensity": null, "raman_active": true, "kinetic_energy": "F 97%"}, {"frequency_cm-1": 217, "symmetry": "Au (∥ b)", "relative_intensity": 4, "raman_active": false, "kinetic_energy": "F 79%, Sn 15%"}, {"frequency_cm-1": 227, "symmetry": "Bg", "relative_intensity": null, "raman_active": true, "kinetic_energy": "F 75%, Zr 24%"}, {"frequency_cm-1": 234, "symmetry": "Au (∥ b)", "relative_intensity": 0, "raman_active": false, "kinetic_energy": "F 100%"}, {"frequency_cm-1": 248, "symmetry": "Bg", "relative_intensity": null, "raman_active": true, "kinetic_energy": "F 89%"}, {"frequency_cm-1": 249, "symmetry": "Ag", "relative_intensity": null, "raman_active": true, "kinetic_energy": "F 93%"}, {"frequency_cm-1": 260, "symmetry": "Bu (⊥ b)", "relative_intensity": 10, "raman_active": false, "kinetic_energy": "F 76%, Zr 22%"}, {"frequency_cm-1": 270, "symmetry": "Bg", "relative_intensity": null, "raman_active": true, "kinetic_energy": "F 70%, Zr 24%"}, {"frequency_cm-1": 286, "symmetry": "Au (∥ b)", "relative_intensity": 12, "raman_active": false, "kinetic_energy": "F 82%, Zr 17%"}, {"frequency_cm-1": 297, "symmetry": "Bu (⊥ b)", "relative_intensity": 4, "raman_active": false, "kinetic_energy": "F 99%"}, {"frequency_cm-1": 305, "symmetry": "Bg", "relative_intensity": null, "raman_active": true, "kinetic_energy": "F 77%, Zr 19%"}, {"frequency_cm-1": 311, "symmetry": "Ag", "relative_intensity": null, "raman_active": true, "kinetic_energy": "F 99%"}, {"frequency_cm-1": 327, "symmetry": "Bu (⊥ b)", "relative_intensity": 14, "raman_active": false, "kinetic_energy": "F 73%, Zr 24%"}, {"frequency_cm-1": 337, "symmetry": "Ag", "relative_intensity": null, "raman_active": true, "kinetic_energy": "F 94%", "motion": "stretches Zr–F"}, {"frequency_cm-1": 343, "symmetry": "Au (∥ b)", "relative_intensity": 2, "raman_active": false, "kinetic_energy": "F 100%"}, {"frequency_cm-1": 364, "symmetry": "Bg", "relative_intensity": null, "raman_active": true, "kinetic_energy": "F 76%, Zr 23%"}, {"frequency_cm-1": 381, "symmetry": "Bg", "relative_intensity": null, "raman_active": true, "kinetic_energy": "F 71%, Zr 28%", "motion": "stretches Zr–F"}, {"frequency_cm-1": 395, "symmetry": "Bu (⊥ b)", "relative_intensity": 30, "raman_active": false, "kinetic_energy": "F 95%", "motion": "stretches Zr–F"}, {"frequency_cm-1": 396, "symmetry": "Ag", "relative_intensity": null, "raman_active": true, "kinetic_energy": "F 93%", "motion": "stretches Zr–F"}, {"frequency_cm-1": 397, "symmetry": "Bu (⊥ b)", "relative_intensity": 100, "raman_active": false, "kinetic_energy": "F 70%, Zr 28%", "motion": "stretches Zr–F"}, {"frequency_cm-1": 404, "symmetry": "Au (∥ b)", "relative_intensity": 22, "raman_active": false, "kinetic_energy": "F 75%, Zr 23%", "motion": "stretches Zr–F"}, {"frequency_cm-1": 406, "symmetry": "Bu (⊥ b)", "relative_intensity": 57, "raman_active": false, "kinetic_energy": "F 94%", "motion": "stretches Zr–F"}, {"frequency_cm-1": 411, "symmetry": "Bg", "relative_intensity": null, "raman_active": true, "kinetic_energy": "F 96%", "motion": "stretches Zr–F"}, {"frequency_cm-1": 430, "symmetry": "Au (∥ b)", "relative_intensity": 86, "raman_active": false, "kinetic_energy": "F 90%", "motion": "stretches Zr–F and Sn–F"}, {"frequency_cm-1": 450, "symmetry": "Ag", "relative_intensity": null, "raman_active": true, "kinetic_energy": "F 96%", "motion": "stretches Zr–F"}, {"frequency_cm-1": 466, "symmetry": "Bg", "relative_intensity": null, "raman_active": true, "kinetic_energy": "F 81%, Zr 19%", "motion": "stretches Zr–F"}, {"frequency_cm-1": 547, "symmetry": "Ag", "relative_intensity": null, "raman_active": true, "kinetic_energy": "F 98%", "motion": "stretches Zr–F and Sn–F"}, {"frequency_cm-1": 556, "symmetry": "Au (∥ b)", "relative_intensity": 0, "raman_active": false, "kinetic_energy": "F 100%", "motion": "stretches Zr–F"}]}, "ground_state": {"method": "r²SCAN+rVV10", "program": "dft", "energy_above_hull_meV_per_atom": 0, "magnetic_order": "none"}, "notes_on_the_results": {"notes": ["The second strongest line, at 430 cm⁻¹, is 86% as strong as the strongest, so a small error could make them change places.", "The Born charges, as means over directions and each element's atoms, are 5.19 for Zr, 3.42 for Sn and −1.44 for F.", "The remaining notes are on the crystal's structure and ground state.", "Only estimates put some other structures of this formula higher, so one may still be lower. They rest partly on a stored DFT result in the DFT code's r²SCAN, shifted by a fit to the scale of the DFT code's r²SCAN+rVV10, and partly on a structure that a learned potential relaxed, and DFT didn't."]}, "run_times": {"this_property": ["r²SCAN+rVV10 finite-difference Γ-point phonons with their ground state (16 atoms, 48 k-points): 64 s on 16 vCPUs (AMD EPYC).", "r²SCAN DFPT permittivity and Born charges with their ground state (16 atoms, 48 k-points, further k-points of its own for the field's response): 11 s on 16 vCPUs (AMD EPYC).", "Together these used 20 vCPU-minutes."]}}